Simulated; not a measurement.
{"formula": "Rb3U2NpSe6", "space_group": "C2/m", "property": "Mössbauer parameters", "of": {"nucleus": "237Np"}, "method": {"name": "r²SCAN+rVV10", "program": "dft", "known_error": "In our tests its isomer shifts missed 6 measured ones by 6 mm/s on average, of a range of 92."}, "notes": ["The parameters are for atoms at rest. They are calculated with harder PAW data than usual. Velocities are for the γ ray of 59.54 keV. The coupling is eQVzz, for the ground level's tabulated quadrupole moment Q of +3886 mb (Stone, IAEA, INDC(NDS)-0833, 2021).", "The isomer shift is against NpAl₂, from the density at the nucleus by a straight line that is fitted to the measured shifts of 6 sites. So few sites, of which only one is in a metal, make the known error itself unsure. The one of Np(VI) was missed by 16 mm/s when it was left out of the fit. We haven't compared this nucleus's calculated couplings with measured ones.", "Spin–orbit coupling is left out, which can move the gradients at and beside U and Np. In our tests it moved some heavy elements' by next to nothing, and Bi's in Bi₂Se₃ by over half.", "The gradients are those of the magnetic state, whose order, uneven filling of the orbitals or slight distortion can give a site a gradient or an asymmetry that the structure's symmetry forbids.", "The remaining notes are on the crystal's structure and ground state.", "A partly filled 5f shell has several states in r²SCAN, and a calculation can end in one that is up to 0.1 eV per atom above the lowest, with another gap and another ranking of the magnetic orders.", "The ground state's moments on uranium and neptunium are the spins alone, without the orbital moments that spin–orbit coupling brings. The real moments on uranium and neptunium, and their order, may be quite different, or they may vanish.", "r²SCAN puts the filled 5f levels of uranium and neptunium too high and the empty ones too low, so the real gap may be much wider than r²SCAN's.", "The ground state's band edges weren't searched for again with spin–orbit coupling, so its gap with that may be too wide. The ground state's two gaps alone don't show whether spin–orbit coupling has inverted the bands.", "With spin–orbit coupling a gap in r²SCAN+rVV10 is usually too narrow, unless the bands are inverted, so it needn't be nearer the real one than the gap without.", "r²SCAN+rVV10 can choose the wrong magnetic order, or give one to a crystal that really has none."], "structure": {"cell": {"a": 7.5, "b": 12.975, "c": 8.297, "beta": 107.48}, "sites": [["Rb", "2a", 0, 0, 0], ["Rb", "4g", 0, 0.3335, 0], ["U", "4h", 0, 0.1668, 0.5], ["Np", "2d", 0, 0.5, 0.5], ["Se", "4i", 0.2338, 0, 0.7023], ["Se", "8j", 0.2344, 0.3336, 0.7026]], "relaxed_in": "r²SCAN+rVV10", "starting_structure": "a calculated one from the Alexandria database"}, "values": {"sites": {"Np": {"isomer_shift_mm_per_s": 26, "quadrupole_coupling_mm_per_s": null}}}, "ground_state": {"method": "r²SCAN+rVV10", "program": "dft", "energy_above_hull_meV_per_atom": 0, "magnetic_order": "antiferromagnetic"}, "notes_on_the_results": {"notes": ["At Np the calculation gives a quadrupole coupling eQVzz of +18.27 mm/s, from Vzz = +9.34 at 64° to its shortest bond (to Se) and η = 0.23, with Vzz in 10²¹ V/m².", "No quadrupole coupling is given as a value, since the f shell may be partly filled, and this calculation can't be relied on for which of its orbitals are filled.", "No hyperfine field is given, since at Np it usually comes mostly from the 5f electrons' orbital moment, which needs spin–orbit coupling."]}, "run_times": {"this_property": ["r²SCAN+rVV10 single point with electric field gradients, with its SCF unconverged, 2 runs (24 atoms, 60 k-points, spin-polarised, 800 eV cutoff): 19 to 40 min each on 32 vCPUs (Intel Xeon).", "r²SCAN+rVV10 single point with electric field gradients (24 atoms, 60 k-points, spin-polarised, 800 eV cutoff): 56 min on 32 vCPUs (AMD EPYC).", "Together these used 62 vCPU-hours."]}}